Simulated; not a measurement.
{"formula": "LiCrO2", "space_group": "R-3m", "property": "lattice thermal conductivity", "of": {"temperature_K": 600}, "method": {"name": "the phonons' Boltzmann equation with three-phonon, four-phonon and isotope scattering but none by spins, and wave-like tunnelling between branches, on forces from r²SCAN+U", "program": "The DFT code, phono3py 4.13 and FourPhonon 1.3, with our own scripts for the force constants", "known_error": "In our test of r²SCAN near 300 K on 7 crystals with such strongly damped phonons, it was typically a factor of 1.4 from the measured value, and mostly too low. None of those was a metal or a magnet, or held hydrogen."}, "notes": ["The conductivity is a mean over directions, for the perfect lattice as it is at 0 K, whether or not that survives to this temperature.", "The force constants were fitted to the forces in 40 randomly displaced supercells, with Born charges found by perturbation theory with PBEsol+U, on the crystal as relaxed in that, with a U of 2.8 eV on Cr.", "The strongest bonds set the cubic forces' share, which says little of a loosely held atom.", "The carriers' medians are weighted by the heat that each mode carries, and that of the free path needn't be the product of the other two. These medians follow whichever modes still carry the heat, so more scattering can raise them.", "The carriers' speed along a direction is only its part that way, and the figures that name no direction are of the mean.", "Branches are counted from the lowest at each wavevector.", "The phonons' mesh has 3,249 wavevectors, and a listed mode's share of the heat is that of all its equivalent wavevectors together. The modes nearest Γ also stand for the longer waves that the mesh misses, so their shares, and those of the lowest frequencies, depend on the mesh. The four-phonon rates are sampled at random, so the lifetime and share of a mode that is scattered mostly that way can be far off.", "Tunnelling between branches is in the conductivity, and is left out of the shares of the heat and of the medians.", "The heat capacity and the diffusivity too are the vibrations' alone.", "Wavevectors q are in the reciprocal axes of the conventional cell.", "The remaining notes are on the crystal's structure and ground state.", "In our tests on oxides, the gap in r²SCAN with a U missed measured ones by 0.5 eV on average, and was about as often too wide as too narrow.", "r²SCAN+U can choose the wrong magnetic order, or give one to a crystal that really has none."], "caution": "Some of these results are doubtful; see the notes after them.", "values": {"conductivity_W_per_m_K": 6.4, "conductivity_by_axis_W_per_m_K": {"a": 8.2, "b": 8.2, "c": 2.7}, "isotopically_pure_conductivity_W_per_m_K": 6.4, "conductivity_in_100_nm_grains_W_per_m_K": 5.8, "conductivity_by_axis_within_one_100_nm_grain_W_per_m_K": {"a": 7.5, "b": 7.5, "c": 2.5}, "frequency_below_which_heat_is_carried_in_100_nm_grains_cm-1": {"50%": 184, "90%": 501}, "percent_of_heat_by_the_lowest_three_branches_in_100_nm_grains": 75, "lattice_thermal_diffusivity_mm2_per_s": 1.5, "isochoric_heat_capacity_MJ_per_m3_K": 4.37, "heat_carriers": {"median_free_path_nm": 6.0, "median_speed_km_per_s": 4.7, "median_lifetime_ps": 1.2, "percent_of_heat_capacity_that_carries_half_the_heat": 2.8}, "heat_carriers_along_the_best_direction": {"median_speed_km_per_s": 3.9, "median_lifetime_ps": 1.2, "percent_of_heat_capacity_that_carries_half_the_heat": 1.7}, "heat_carriers_along_the_worst_direction": {"median_speed_km_per_s": 2.5, "median_lifetime_ps": 1.2, "percent_of_heat_capacity_that_carries_half_the_heat": 1.1}, "frequency_below_which_heat_is_carried_cm-1": {"50%": 173, "90%": 479}, "percent_of_heat_by_frequency_cm-1": {"0 to 100": 22, "100 to 200": 38, "200 to 300": 24, "300 to 400": 5, "400 to 500": 3, "500 to 600": 7, "over 600": 3}, "percent_of_heat_by_branch": {"1": 16, "2": 37, "3": 23, "4": 10, "5": 1, "6": 0, "7 to 12": 12}, "modes_that_carry_the_most_heat": [{"branch": 3, "at": "q = (1/19, 0, 0)", "equivalent_wavevectors": 6, "frequency_cm-1": 61, "speed_km_per_s": 8.7, "lifetime_ps": 7.9, "percent_of_heat": 3.7}, {"branch": 2, "at": "q = (2/19, 0, 1/3)", "equivalent_wavevectors": 6, "frequency_cm-1": 80, "speed_km_per_s": 5.3, "lifetime_ps": 9.9, "percent_of_heat": 1.3}, {"branch": 3, "at": "q = (2/19, 1/19, 0)", "equivalent_wavevectors": 12, "frequency_cm-1": 159, "speed_km_per_s": 8.1, "lifetime_ps": 2.0, "percent_of_heat": 1.1}, {"branch": 3, "at": "q = (0, 1/19, 1/3)", "equivalent_wavevectors": 6, "frequency_cm-1": 74, "speed_km_per_s": 7.3, "lifetime_ps": 3.5, "percent_of_heat": 1.1}, {"branch": 3, "at": "q = (1/19, 1/19, 1/3)", "equivalent_wavevectors": 12, "frequency_cm-1": 111, "speed_km_per_s": 8.2, "lifetime_ps": 1.7, "percent_of_heat": 1.1}, {"branch": 2, "at": "q = (1/19, 1/19, 2/3)", "equivalent_wavevectors": 12, "frequency_cm-1": 88, "speed_km_per_s": 4.9, "lifetime_ps": 5.2, "percent_of_heat": 1.1}, {"branch": 2, "at": "q = (1/19, 0, 0)", "equivalent_wavevectors": 6, "frequency_cm-1": 39, "speed_km_per_s": 5.6, "lifetime_ps": 5.6, "percent_of_heat": 1.1}, {"branch": 3, "at": "q = (1/19, 1/19, 0)", "equivalent_wavevectors": 6, "frequency_cm-1": 106, "speed_km_per_s": 8.5, "lifetime_ps": 3.0, "percent_of_heat": 1.1}], "heat_capacity_weighted_anharmonic_linewidth_percent_of_frequency": 6.8, "that_linewidth_without_four_phonon_scattering_percent": 3.0, "cubic_forces_at_classical_thermal_displacements_percent_of_harmonic": 21, "four_phonon_percent_of_heat_carrying_phonons_scattering": 30, "tunnelling_percent_of_conductivity": 7}, "structure": {"cell": {"a": 2.9, "c": 14.382}, "sites": [["Li", "3a", 0, 0, 0], ["Cr", "3b", 0, 0, 0.5], ["O", "6c", 0, 0, 0.2424]], "relaxed_in": "r²SCAN+U (U = 1 eV on Cr)", "starting_structure": "a measured one from the Crystallography Open Database"}, "ground_state": {"method": "r²SCAN+U", "program": "dft", "energy_above_hull_meV_per_atom": 0, "magnetic_order": "antiferromagnetic"}, "notes_on_the_results": {"notes": ["The forces are those of the antiferromagnetic state that was calculated, at 0 K. Its spins then have less symmetry than the crystal, so the fit averages the force constants over their domains, and misses the harmonic forces by 5.4%. Heat that the spins carry is left out, and so is their scattering of phonons. That scattering would lower the lattice's part, above all where the spins are disordered. In our test at 300 K, MnF₂, MnO and MnTe, and NiO and Fe₂O₃ with a U, came out at 0.7 to 1.4 times their measured conductivities, but Cr₂O₃ at 3.4 times.", "The conductivity would be 70% higher without four-phonon scattering, and 2% lower in the relaxation-time approximation. The rise without four-phonon scattering is more than those collisions' share suggests, partly since it rests on modes with little other scattering, which are sampled coarsely.", "Our own correction for the longest sound waves, which phono3py's mesh samples poorly, gives 5% of the conductivity.", "The grains' walls are taken to scatter every phonon. The conductivity in grains includes 0.44 W/(m K) of tunnelling, which was calculated again with the walls' scattering added to the modes' widths. The values by axis within one grain include tunnelling.", "Tunnelling isn't calculated again for the mean values without four-phonon scattering and with one isotope of each element, but is held at 0.44 W/(m K).", "By the fitted force constants, the lowest optical mode at Γ is 217 cm⁻¹, moving the atoms mostly perpendicular to c, with 92% of its kinetic energy on Li; and the lowest mode of the waves that double the cell, at q = (0, 0, 3/2), is 73 cm⁻¹, moving the atoms mostly perpendicular to c, with 65% of its kinetic energy on Cr and 35% on O. A mode can be low because its atoms are heavy, so these shares needn't show which atom is held most loosely.", "At 600 K its phonons are strongly damped. Heat then also shifts their frequencies, which is left out, and can change the value by a third or more.", "A separate calculation of its harmonic spectrum, by frozen waves, found no imaginary mode at its own wavevectors.", "The remaining notes are on the crystal's structure and ground state.", "A non-collinear magnetic order, of which none was calculated, is likely to be lower.", "In its magnetic order, a distortion strains the crystal by up to 0.3% and shifts atoms by up to 0.02 Å, which is averaged out in the structure that is given."]}, "run_times": {"this_property": ["Drawing of randomly displaced supercells: 2 s on 4 vCPUs (AMD EPYC).", "r²SCAN+U single point, 44 runs (spin-polarised): from 10 s (64 atoms, 6 k-points) to 35 s (64 atoms, 12 k-points) on 16 vCPUs, summing to 14 min.", "PBEsol+U single point (16 atoms, 60 k-points, spin-polarised): 7 s on 4 vCPUs (AMD EPYC).", "PBEsol+U single point (16 atoms, 300 k-points, spin-polarised): 10 s on 16 vCPUs (AMD EPYC).", "PBEsol+U relaxation (16 atoms, 60 k-points, spin-polarised, 7 steps): 11 s on 16 vCPUs (AMD EPYC).", "PBEsol+U single point with band energies, 3 runs (16 atoms, 300 k-points, spin-polarised): from 10 s (bands at 36 k-points) to 14 s (bands at 122 k-points) on 16 vCPUs (AMD EPYC), summing to 34 s.", "PBEsol+U DFPT permittivity and Born charges with their ground state (16 atoms, 60 k-points, further k-points of its own for the field's response, spin-polarised): 16 s on 16 vCPUs (AMD EPYC).", "phono3py and FourPhonon, phonon Boltzmann transport with three-phonon scattering and randomly sampled four-phonon processes, after a fit of force constants to given forces (4 atoms, 3,249 three-phonon q-points): 2.2 min on 16 vCPUs (Intel Xeon).", "Together these used 4.6 vCPU-hours."]}}